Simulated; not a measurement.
{"formula": "TaNbRu", "space_group": "P3m1", "property": "Mössbauer parameters", "of": {"nucleus": "99Ru"}, "method": {"name": "r²SCAN", "program": "dft", "known_error": "In our tests its isomer shifts missed 11 measured ones by 0.06 mm/s on average, of a range of 1.9."}, "notes": ["The parameters are for atoms at rest. Velocities are for the γ ray of 89.4 keV. The coupling is eQVzz, for the excited level's tabulated quadrupole moment Q of +231 mb (Stone, IAEA, INDC(NDS)-0833, 2021). A site's number counts its element's sites in the structure's order.", "The isomer shift is against Ru metal, from the density at the nucleus by a straight line that is fitted to the measured shifts of 11 sites. Four of those are complex ions, which we calculated in salts of our own choice. We haven't compared this nucleus's calculated couplings with measured ones.", "Spin–orbit coupling is left out, which can move the gradients at and beside Ta. In our tests it moved some heavy elements' by next to nothing, and Bi's in Bi₂Se₃ by over half."], "values": {"sites": {"Ru1": {"isomer_shift_mm_per_s": 0.03, "quadrupole_coupling_mm_per_s": 0.0, "Vzz_1e21_V_per_m2": 0.016, "asymmetry": 0, "Vzz_axis": "along c (towards a neighbouring Ta)"}, "Ru2": {"isomer_shift_mm_per_s": 0.03, "quadrupole_coupling_mm_per_s": 0.03, "Vzz_1e21_V_per_m2": 0.34, "asymmetry": 0, "Vzz_axis": "along c (towards a neighbouring Nb)"}}, "mean_isomer_shift_mm_per_s": 0.03}, "structure": {"cell": {"a": 4.511, "c": 5.547}, "sites": [["Ta", "1a", 0, 0, 0], ["Ta", "1b", "1/3", "2/3", 0.3287], ["Nb", "1a", 0, 0, 0.4997], ["Nb", "1c", "2/3", "1/3", 0.6648], ["Ru", "1b", "1/3", "2/3", 0.8386], ["Ru", "1c", "2/3", "1/3", 0.16]], "relaxed_in": "r²SCAN", "starting_structure": "a calculated one from the Open Quantum Materials Database"}, "ground_state": {"method": "r²SCAN", "program": "dft", "energy_above_hull_meV_per_atom": 0, "magnetic_order": "none"}, "notes_on_the_results": {"notes": ["By Löwdin's projections, Ru1's d orbitals hold 7.27 electrons, and dxy + dx²−y² − (dxz + dyz)/2 − dz² is 0.00, with z along the axis of Vzz; Ru2's d orbitals hold 7.27 electrons, and dxy + dx²−y² − (dxz + dyz)/2 − dz² is 0.00, with z along the axis of Vzz. These counts move charge from anions to cations, so they compare only between sites with like neighbours, and to about 0.03 electron. A positive imbalance makes Vzz more positive, but uneven p orbitals, which aren't counted, often outweigh it."]}, "run_times": {"this_property": ["r²SCAN single point with electric field gradients (6 atoms, 3,888 k-points): 20 s on 16 vCPUs (AMD EPYC).", "r²SCAN single point with electric field gradients (6 atoms, 2,304 k-points): 43 s on 4 vCPUs (AMD EPYC).", "r²SCAN single point (6 atoms, 972 k-points): 25 s on 4 vCPUs (AMD EPYC).", "Together these used 9.9 vCPU-minutes."]}}